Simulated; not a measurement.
{"material": "amorphous Al₄₀Hf₃₆Ta₂₄ oxide", "nominal_atomic_percent": {"Al": 13.7, "Hf": 12.33, "O": 65.75, "Ta": 8.22}, "how_its_cells_were_made": "The learned potential PET-MAD-S 1.6 cooled 6 melts of about 100 atoms (starting temperature 4100 to 4500 K) at 90 to 99 K/ps, with its pressure corrected to DFT's, to 45% of their starting temperature, and then to 300 K in a few ps. VASP, in r²SCAN+rVV10 without spin, then relaxed each glass's atoms and volume at 0 K. Springs kept the hot anions from pairing. So fast a quench leaves more disorder than a real glass has, and the composition may really crystallise or unmix.", "cell": "Number 1 of 6. One cell's values scatter about the glass's.", "atoms_in_the_cell": {"Al": 14, "Hf": 12, "O": 65, "Ta": 8}, "structure": {"method": "A learned potential's quench, last relaxed in r²SCAN+rVV10 by our DFT code.", "cubic_cell_side_angstrom": 10.556, "positions_angstrom": {"Al": [[1.36, 6.08, 2.33], [6.58, 6.12, 10.28], [6.19, 8.66, 9.16], [7.21, 2.97, 0.6], [0.27, 9.98, 7.57], [2.12, 8.34, 6.41], [3.15, 9.12, 8.75], [7.97, 6.41, 6.05], [3.14, 7.07, 4.35], [4.48, 9.93, 4.24], [5.56, 8.5, 6.55], [4.01, 6.25, 8.15], [7.61, 9.42, 4.4], [7.92, 10.36, 7.2]], "Hf": [[3.88, 4.39, 0.56], [8.21, 4.13, 3.32], [7.93, 3.69, 7.96], [1.37, 3.16, 3.13], [9.56, 4.87, 0.55], [5.03, 2.4, 2.54], [9.52, 1.86, 5.39], [3.98, 7.54, 1.38], [5.97, 10.15, 1.3], [8.75, 0.56, 10.26], [8.74, 7.84, 1.82], [2.41, 1.28, 6.24]], "O": [[7.39, 9.14, 2.65], [3.39, 3.51, 2.36], [2.87, 0.35, 4.34], [1.39, 9.11, 4.74], [2.68, 5.89, 1.15], [1.41, 4.9, 7.23], [9.99, 9.33, 3.37], [5.58, 6.74, 8.92], [8.54, 10.5, 5.48], [7.73, 2.43, 4.56], [2.24, 9.95, 7.27], [8.9, 3.27, 1.47], [1.56, 9.8, 1.5], [7.13, 8.85, 7.55], [4.42, 0.86, 1.35], [3.29, 4.96, 9.16], [4.07, 5.42, 6.6], [0.69, 9.04, 9.05], [4.65, 9.04, 2.69], [9.5, 3.23, 6.83], [5.21, 8.66, 0.18], [6.25, 3.71, 6.71], [5.49, 0.95, 3.91], [1.96, 1.44, 2.25], [7.07, 10.02, 9.97], [0.07, 6.84, 0.68], [5.07, 3.4, 4.53], [7.67, 7.42, 0.19], [0.34, 1.06, 10.42], [2.83, 7.53, 7.87], [5.23, 5.95, 0.88], [1.86, 5.09, 3.86], [7.59, 4.66, 10.15], [8.49, 5.8, 2.13], [6.16, 6.87, 6.14], [10.54, 4.19, 9.47], [9.81, 6.06, 5.65], [9.62, 9.32, 0.67], [0.11, 1.37, 3.71], [1.67, 6.82, 5.42], [2.0, 2.29, 7.94], [4.42, 1.31, 6.39], [2.42, 2.96, 10.46], [7.19, 1.42, 7.08], [0.15, 8.44, 6.67], [0.39, 0.74, 6.35], [6.02, 9.53, 5.18], [8.38, 7.9, 4.96], [10.52, 6.88, 3.2], [2.99, 0.06, 9.68], [2.44, 7.56, 2.82], [5.39, 3.12, 0.35], [7.31, 1.18, 1.24], [4.53, 6.11, 3.91], [3.79, 8.42, 5.42], [2.72, 8.14, 10.4], [4.8, 9.14, 8.06], [1.7, 2.99, 5.24], [10.09, 3.77, 4.25], [8.09, 5.58, 7.6], [0.6, 4.47, 1.79], [9.27, 10.55, 8.3], [8.06, 2.32, 9.58], [7.34, 5.25, 4.76], [6.61, 3.6, 2.34]], "Ta": [[1.15, 10.39, 3.31], [1.68, 3.87, 8.78], [6.0, 2.02, 5.67], [0.83, 8.52, 0.18], [5.39, 5.2, 5.31], [0.77, 4.92, 5.48], [10.35, 7.91, 4.8], [2.12, 1.1, 0.34]]}}, "density": {"method": "The volume that VASP's r²SCAN+rVV10 gave after the learned potential's quench.", "known_error": "It was 4% from the measured density (root mean square) in 45 oxide glasses and dense films.", "g_per_cm3": 7.07}, "thermal_conductivity": {"method": "Calculated by the harmonic theory of Allen and Feldman, in r²SCAN+rVV10 without spin, by our plane-wave PAW DFT code. That relaxed the cell's atoms again at its volume, to 0.003 eV/Å, and found its force constants by perturbation theory, at 500 eV and Γ. They were interpolated to 4×4×4 wavevectors, with the long-ranged forces of the Born charges. A mode's diffusivity sums its couplings to the others by the heat flux, and we gave that sum's delta function a Gaussian's standard deviation of 1.3 meV, which is four spacings of the lower half of the modes. The modes have Bose–Einstein statistics, and the structure is frozen at every temperature. Anharmonicity, the long free paths of sound waves, any electrons' heat and a film's interfaces are left out.", "known_error": "It usually reads low, and it failed its check on films. For about 55 bulk oxide glasses at room temperature, it gave a median 0.8 of the measured value, and 0.65 to 1.1 for eight in ten. About a quarter of those were measured as diffusivities, which we multiplied by our own heat capacities. For 19 oxide and nitride films the median was 0.8 too, but that range was 0.5 to 1.6, and it predicted the changes between one laboratory's films no better than assuming none. In–Zn and In–Ga–Zn oxides read 0.45 to 0.75, and no oxide of Hf or Zr could be checked. Other temperatures are nearly unchecked, and the cold values can be much lower still, as Si₃N₄'s was at 100 K.", "at_300_k_w_per_m_k": 0.837, "along_x_y_and_z_at_300_k_w_per_m_k": [0.816, 0.882, 0.812], "by_temperature_w_per_m_k": {"100 K": 0.364, "150 K": 0.527, "200 K": 0.659, "250 K": 0.761, "300 K": 0.837, "400 K": 0.936, "500 K": 0.993, "600 K": 1.03}}, "dielectric_response": {"method": "Perturbation theory in r²SCAN+rVV10 by our DFT code, on a shifted 2×2×2 mesh, with the ions' part from the harmonic modes at Γ. One soft mode can dominate that part in a cell.", "known_error": "These weren't themselves checked against measurements. In 356 oxide cells both constants were a median 2% above those of a method in VASP, whose static constant erred by about 25% against measured oxides. That one was 1.6 to 1.8 times too high for five of nine films with much La or Zr, and only 0.4 to 0.6 of the four highest measured constants, those of Nb₂O₅, SrTa₂O₆, LaLuO₃ and a bismuth borate.", "electronic_dielectric_constant": 3.86, "static_dielectric_constant": 15.7, "mean_born_charges_e": {"Al": 3.13, "Hf": 4.94, "O": -2.27, "Ta": 5.51}}, "run_times": ["r²SCAN+rVV10 relaxation, perturbation theory with a field and Allen–Feldman sums in our DFT code (99 atoms): 585 s on 16 vCPUs (AMD EPYC)."]}